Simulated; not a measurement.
{"formula": "Cs3Sr2CaF9", "space_group": "P-3m1", "property": "Bader charges", "method": {"name": "r²SCAN, with Bader's analysis of the density", "program": "our DFT code", "known_error": "In our tests on over 100 crystals, our DFT code's and VASP's mean charges of an element differed by 0.01 e in the median, and by about 0.3 e at most, in perchlorates, where our DFT code's match a calculation with all the electrons."}, "notes": ["A Bader charge is not an oxidation state: in a salt it's usually smaller, and in an alloy it also counts how the atoms share the space.", "Our own script averages the atoms' charges, and gives any maximum of the density on a bond between two like atoms of a non-metal or metalloid to those atoms.", "The remaining notes are on the crystal's structure and ground state.", "The gap of a halide in r²SCAN is typically 25 to 35% too narrow, by our tests."], "values": {"mean_charges_e": {"Cs": 0.91, "Sr": 1.69, "Ca": 1.67, "F": -0.86}, "mean_basin_volumes_Å3": {"Cs": 35.5, "Sr": 16.4, "Ca": 11.5, "F": 17.4}}, "structure": {"cell": {"a": 6.612, "c": 8.107}, "sites": [["Cs", "1a", 0, 0, 0], ["Cs", "2d", "1/3", "2/3", 0.3339], ["Sr", "2d", "1/3", "2/3", 0.8253], ["Ca", "1b", 0, 0, 0.5], ["F", "3e", 0.5, 0, 0], ["F", "6i", 0.1609, 0.8391, 0.6589]], "relaxed_in": "r²SCAN", "starting_structure": "a calculated one from the Alexandria database"}, "ground_state": {"method": "r²SCAN", "program": "our DFT code", "energy_above_hull_meV_per_atom": 13, "magnetic_order": "none"}, "run_times": {"this_property": ["Our DFT code, r²SCAN single point with Bader charges (15 atoms, 144 k-points): 31 s on 4 vCPUs (Intel Xeon)."]}}